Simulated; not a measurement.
{"formula": "Rh5Sb", "space_group": "Cmmm", "property": "electric field gradients and quadrupole couplings", "method": {"name": "r²SCAN", "program": "dft", "known_error": "In our tests on 74 crystals, 83 quadrupole couplings of various elements lay typically 10% from the measured ones, and within 25% four times in five, though small ones can be far off."}, "notes": ["The gradients are for atoms at rest. Vzz is the tensor's principal value of largest size. A coupling is the size of eQVzz/h, for the isotope's tabulated quadrupole moment Q (Stone, IAEA, INDC(NDS)-0833, 2021). A site's number counts its element's sites in the structure's order.", "Spin–orbit coupling is left out, which can move the gradients at and beside Sb. In our tests it moved some heavy elements' by next to nothing, and Bi's in Bi₂Se₃ by over half."], "caution": "Some of these results are doubtful; see the notes after them.", "structure": {"cell": {"a": 3.901, "b": 11.52, "c": 3.908}, "sites": [["Rh", "2a", 0, 0, 0], ["Rh", "4i", 0, 0.329, 0], ["Rh", "4j", 0, 0.1671, 0.5], ["Sb", "2c", 0.5, 0, 0.5]], "relaxed_in": "r²SCAN", "starting_structure": "a calculated one from the Alexandria database"}, "values": {"sites": {"Rh1": {"Vzz_1e21_V_per_m2": -3.86, "asymmetry": 0.13}, "Rh2": {"Vzz_1e21_V_per_m2": -2.21, "asymmetry": 0.96}, "Rh3": {"Vzz_1e21_V_per_m2": -3.91, "asymmetry": 0.02}, "Sb": {"Vzz_1e21_V_per_m2": 2.53, "asymmetry": 0.49, "Vzz_axis": "along c", "isotope": "121Sb", "quadrupole_coupling_size_MHz": 33.2, "highest_NQR_line_MHz": 9.55}}}, "ground_state": {"method": "r²SCAN", "program": "dft", "energy_above_hull_meV_per_atom": 56, "magnetic_order": "none"}, "notes_on_the_results": {"notes": ["By Löwdin's projections, Sb's p orbital along the axis of Vzz holds 1.06 electrons, and the two across it 1.08 each on average. These counts move charge from anions to cations, so they compare only between sites with like neighbours, and to about 0.03 electron. In our tests an imbalance of under 0.2 electron followed the gradient poorly.", "At Rh1, Rh2 and Rh3, a coarser mesh of k-points may change the gradient by up to a quarter, or by 0.04 × 10²¹ V/m² where it is small.", "Where the asymmetry is near 1, Vzz's sign and axis say little."]}, "run_times": {"this_property": ["r²SCAN single point with electric field gradients (6 atoms, 4,500 k-points): 21 s on 16 vCPUs (AMD EPYC).", "r²SCAN single point with electric field gradients (6 atoms, 2,112 k-points): 30 s on 4 vCPUs (AMD EPYC).", "r²SCAN single point (6 atoms, 972 k-points): 24 s on 4 vCPUs (AMD EPYC).", "Together these used 9.2 vCPU-minutes."]}}